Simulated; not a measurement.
{"formula": "SrAu5Ga2", "space_group": "Immm", "property": "electric field gradients and quadrupole couplings", "method": {"name": "r²SCAN", "program": "dft", "known_error": "These runs use's own PAW data, which differ from the ground state's."}, "notes": ["The gradients are for atoms at rest. Vzz is the tensor's principal value of largest size. A coupling is the size of eQVzz/h, for the isotope's tabulated quadrupole moment Q (Stone, IAEA, INDC(NDS)-0833, 2021). A site's number counts its element's sites in the structure's order.", "Spin–orbit coupling is left out, which can move the gradients at and beside Au. In our tests it moved some heavy elements' by next to nothing, and Bi's in Bi₂Se₃ by over half."], "caution": "Some of these results are doubtful; see the notes after them.", "structure": {"cell": {"a": 4.271, "b": 7.162, "c": 10.666}, "sites": [["Sr", "2a", 0, 0, 0], ["Au", "2d", 0.5, 0, 0.5], ["Au", "8l", 0, 0.1991, 0.3616], ["Ga", "4j", 0.5, 0, 0.257]], "relaxed_in": "r²SCAN", "starting_structure": "a calculated one from the Alexandria database"}, "values": {"sites": {"Sr": {"Vzz_1e21_V_per_m2": 3.56, "asymmetry": 0.83, "isotope": "87Sr", "quadrupole_coupling_size_MHz": 26.2, "highest_NQR_line_MHz": 4.12}, "Au1": {"Vzz_1e21_V_per_m2": 15.8, "asymmetry": 0.78, "Vzz_axis": "along b", "isotope": "197Au", "quadrupole_coupling_size_MHz": 209, "highest_NQR_line_MHz": 115}, "Au2": {"Vzz_1e21_V_per_m2": -14.1, "asymmetry": 0.03, "Vzz_axis": "at 14° to its shortest bond (to Ga)", "isotope": "197Au", "quadrupole_coupling_size_MHz": 187, "highest_NQR_line_MHz": 93.3}, "Ga": {"Vzz_1e21_V_per_m2": 8.52, "asymmetry": 0.39, "isotope": "69Ga", "quadrupole_coupling_size_MHz": 35.2, "highest_NQR_line_MHz": 18.1}}}, "ground_state": {"method": "r²SCAN", "program": "dft", "energy_above_hull_meV_per_atom": 30, "magnetic_order": "none"}, "notes_on_the_results": {"notes": ["By Löwdin's projections in the DFT code, Au1's d orbitals hold 9.69 electrons, and dxy + dx²−y² − (dxz + dyz)/2 − dz² is −0.06, with z along the axis of Vzz; Au2's d orbitals hold 9.67 electrons, and dxy + dx²−y² − (dxz + dyz)/2 − dz² is +0.05, with z along the axis of Vzz. These counts move charge from anions to cations, so they compare only between sites with like neighbours, and to about 0.03 electron. A positive imbalance makes Vzz more positive, but uneven p orbitals, which aren't counted, often outweigh it.", "The gradient at Au1 and Au2 is less sure than the known error says. Those of linear gold(I) were 11 to 38% too small, and those of square-planar gold(III) up to 1.9 mm/s off, most of all where the measured one is near zero.", "At Sr and Ga, a coarser mesh of k-points may change the gradient by up to a quarter, or by 0.04 × 10²¹ V/m² where it is small.", "Where the asymmetry is near 1, Vzz's sign and axis say little."]}, "run_times": {"this_property": ["r²SCAN single point with electric field gradients (8 atoms, 2,400 k-points): 4.9 min on 4 vCPUs (Intel Xeon).", "r²SCAN single point with electric field gradients on a coarser k-mesh as a check (8 atoms, 1,215 k-points): 94 s on 4 vCPUs (Intel Xeon).", "r²SCAN single point (8 atoms, 540 k-points): 31 s on 4 vCPUs (AMD EPYC).", "Together these used 28 vCPU-minutes."]}}